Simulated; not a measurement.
{"formula": "BaAgO2", "space_group": "P4/mmm", "property": "orbital make-up of the electronic states", "method": {"name": "r²SCAN, with Löwdin's projections of the states", "program": "our DFT code", "known_error": "In our tests on 61 crystals, our DFT code and VASP agreed within 0.05 eV on a centre and 1 point on a share nine times in ten, but another choice of orbitals often changes a share by 10 to 60% of itself, and typically moves a centre by 0.1 eV, or by 0.3 for an early metal's d and 0.7 for a metal's p."}, "notes": ["Our DFT code projects the states on free atoms' orbitals, made orthogonal by Löwdin's method, and our own script averages over energy, so counts and shares are approximate.", "A shell's centre is the mean energy of the middle 80% of its filled states, over all its element's atoms, and its marks are the means around their 10% and 90% points. Its count includes its share of the bonds, so a formally empty shell has one too.", "What a shell has below the lowest energy that is counted, as in the 2s bands of N, O and F, is left out, so its count can be short.", "Energies are from the Fermi level, and states are counted down to −12 eV, or −17 for Ba 5p. A shell may have gaps between its marks, so its centre is a mean and needn't be a level. Weight in a distant band can pull a mark far out, and the centre too.", "Densities of states are of both spins, and are converged to about 5%, except beside narrow peaks and in dips. Those at the Fermi level are averaged over about 0.1 eV, so beside a steep edge they take in its tail.", "The rest of the states lies in shells that aren't named, such as most elements' outer s, or in no orbital, as between the atoms. Most metals' empty p shells aren't projected on, so their neighbours' counts and shares take in part of that weight.", "The empty d shell of Ba is projected on for the shares, and not for the counts.", "The d shell of Ba is wide enough to take in part of the neighbours' states, so its weight at the Fermi level can be too high.", "These states are calculated without spin–orbit coupling, which would split Ba 5p."], "caution": "The crystal's structure or ground state is in some doubt; see the notes after the results.", "structure": {"cell": {"a": 4.272, "c": 3.67}, "sites": [["Ag", "1a", 0, 0, 0], ["Ba", "1d", 0.5, 0.5, 0.5], ["O", "2f", 0, 0.5, 0]], "relaxed_in": "r²SCAN", "starting_structure": "a calculated one from the Materials Project"}, "values": {"filled_shells": {"Ag 4d": {"electrons_per_atom": 9.4, "centre_eV": -4.14, "lower_mark_eV": -5.5, "upper_mark_eV": -1.7}, "Ba 5p": {"electrons_per_atom": 5.9, "centre_eV": -11.25, "lower_mark_eV": -11.6, "upper_mark_eV": -10.1}, "O 2p": {"electrons_per_atom": 5.2, "centre_eV": -2.27, "lower_mark_eV": -5.3, "upper_mark_eV": -0.9}}, "states_at_the_fermi_level_per_eV_per_atom": 0.15, "mean_states_per_eV_per_atom_in_ranges_from_the_fermi_level": {"−1.5 to 0 eV": 0.88, "−0.3 to 0 eV": 0.17, "0 to 0.3 eV": 0.14, "0 to 1.5 eV": 0.12}, "shares_at_the_fermi_level_percent": {"O 2p": 52, "Ag 4d": 35, "Ba 5d": 1, "the rest": 12}, "states_at_the_fermi_level_per_eV_per_atom_of_its_element": {"Ag 4d": 0.21, "Ba 5d": 0.006, "O 2p": 0.15}}, "ground_state": {"method": "r²SCAN", "program": "our DFT code", "energy_above_hull_meV_per_atom": 0, "magnetic_order": "none"}, "notes_on_the_results": {"notes": ["Within 1.5 eV of the Fermi level the density of states, per eV and atom and averaged over about 0.1 eV, is highest (1.79) at −1.25 eV. It stays above half of that from −1.93 to −0.78 eV, which reaches beyond those 1.5 eV. Within 1.5 eV of the Fermi level it is lowest (0.099) at +1.30 eV.", "The remaining notes are on the crystal's structure and ground state.", "The crystal's relaxation began in space group C2/m with 8 atoms in the primitive cell, and ended within 0.03 Å of the higher symmetry of space group P4/mmm.", "Learned potentials relaxed some other structures of this formula and put them higher, and DFT didn't calculate them, so one may still be lower.", "By the formula's charges, there are holes on its Ag or its anions, which r²SCAN may spread too far. So the real crystal may have moments or a gap, as most other salts with such holes do in our calculations."]}, "run_times": {"this_property": ["Our DFT code, r²SCAN single point with density of states, 2 runs (4 atoms, 640 k-points, 4,050-point k-mesh for the density of states): 14 to 15 s each on 4 vCPUs (AMD EPYC).", "Of these, the runs added for the analysis of the shells (methods run: r²SCAN) used 60 vCPU-seconds.", "Of these, the runs added for the analysis of the Fermi level (methods run: r²SCAN) used 56 vCPU-seconds.", "A calculation may also rest on runs that weren't added for it."]}}